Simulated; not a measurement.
{"formula": "Nb3Rh2Ir", "space_group": "P4/mmm", "property": "plasma frequency and Fermi velocity", "method": {"name": "r²SCAN", "program": "The DFT code and BoltzTraP2 26.3.1", "known_error": "In our tests on 28 metals, its plasma frequencies missed the measured ones by 13% in the median and were mostly too high, most of all in the magnets Fe and FeSn, at 1.7 and 2.6 times the measured."}, "notes": ["BoltzTraP2 interpolated the bands from 540 irreducible k-points. The sums over the Fermi surface are at 300 K, without spin–orbit coupling. The plasma frequency is Drude's, unscreened. All electrons are taken to have one mean free path λ, which isn't calculated. Correlations that make electrons heavier are left out."], "structure": {"cell": {"a": 2.853, "c": 11.571}, "sites": [["Nb", "1a", 0, 0, 0], ["Nb", "2g", 0, 0, 0.3331], ["Rh", "2h", 0.5, 0.5, 0.1652], ["Ir", "1d", 0.5, 0.5, 0.5]], "relaxed_in": "r²SCAN", "starting_structure": "a calculated one from the Alexandria database"}, "values": {"plasma_frequency_eV": 7.21, "rms_fermi_velocity_1e5_m_per_s": 6.33, "resistivity_times_mean_free_path_1e-16_ohm_m2": 6.31, "lowest_plasma_frequency_eV": 6.81, "highest_plasma_frequency_eV": 7.4, "resistivity_times_mean_free_path_along_best_axis_1e-16_ohm_m2": 5.88, "resistivity_times_mean_free_path_along_worst_axis_1e-16_ohm_m2": 7.37}, "ground_state": {"method": "r²SCAN", "program": "dft", "energy_above_hull_meV_per_atom": 41, "magnetic_order": "none"}, "notes_on_the_results": {"notes": ["The plasma frequency is 7.40 eV in the ab plane and 6.81 along c, with a root mean square of 7.21. On their own k-mesh, these sums have 0.78 states per eV and atom at the Fermi level.", "The resistivity times λ is 5.88 × 10⁻¹⁶ Ω m² in the ab plane and 7.37 along c, with a harmonic mean of 6.31."]}, "run_times": {"this_property": ["r²SCAN single point with band energies, 4 runs (6 atoms, 484 k-points): from 12 s (bands at 90 k-points) to 19 s (bands at 320 k-points) on 4 vCPUs (AMD EPYC), summing to 64 s.", "r²SCAN single point with band energies (6 atoms, 484 k-points, bands at 540 k-points): 11 s on 16 vCPUs (AMD EPYC).", "BoltzTraP2, band interpolation and Boltzmann transport, 3 runs (6 atoms, 9 bands): from 17 s (540 irreducible k-points) to 18 s (207 irreducible k-points) on 4 vCPUs (AMD EPYC), summing to 53 s.", "Together these used 11 vCPU-minutes."]}}